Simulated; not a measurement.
{"reaction": "Ge(NiPr2)4 → Ge(NiPr2)3 + NiPr2", "what": "Loss of NiPr2 from tetrakis(diisopropylamino)germane as a radical, in the gas", "ligands": {"NiPr2": "diisopropylamido"}, "about": "Each species is calculated as one uncharged molecule in vacuum, in its lowest form found, whatever its form in a real solid, liquid or vapour. Molecules are chosen to fill series, and some have never been made.", "series": ["Loss of NiPr2 from M(NiPr2)4 as a radical, in the gas", "Loss of X from GeX4 as a radical, in the gas", "Loss of NiPr2 from Ge(NiPr2)Z3 as a radical, in the gas"], "method": {"program": "The DFT code, in Gaussian basis sets, with all electrons and scalar relativity (X2C).", "structures": "Shapes, conformers and spins were searched with the learned potential OrbMol-v2. The lowest few of each spin were then relaxed in PBE0-D3(BJ), which also gave the harmonic vibrations. That used x2c-TZVPPall on C and H, and the energies' basis on other atoms.", "energies": "Single points on those structures, each with a search for lower electronic states, in x2c-TZVPPall (quadruple zeta from K on) with added diffuse functions, and with no counterpoise correction. Open shells are unrestricted, and so is a singlet where that lowers it. Each species has the spin that is lowest in ωB97M-V, which is the main method. ωB97M(2) is a double hybrid.", "thermal_terms": "An ideal gas at 1 bar, of rigid rotors with PBE0-D3(BJ)'s unscaled harmonic vibrations. The entropy of modes under about 100 cm⁻¹ is damped by Grimme's formula. Only one conformer counts, so entropies and free energies of floppy molecules are rough. All the methods share these terms, and the spin–orbit shift.", "charges_and_bond_orders": "Intrinsic charges and spin populations come from the DFT code's own form of intrinsic atomic orbitals, and bond orders are Wiberg–Mayer indices in similar orbitals.", "spin_orbit_coupling": "Only degenerate radicals' first-order lowering is counted, from their PBE0 orbitals, or for a free atom from the DFT code's built-in PBE atom."}, "check_against_measurements": "This reaction counts as unchecked, as the check had too few cases like it. On 36 measured main-group bond enthalpies (nearly all to H, halogens or alkyls, and none of them to Ga or In), ωB97M-V is off by a mean of 10 kJ/mol (3.1%), and passes the marks that were set beforehand.", "check_of_the_search": "Of 139 random reactions that were searched again, with 2.5 times the effort and other random starts, 0 of 263 species and 2 of 32 saddles came out over 4 kJ/mol lower. The largest fall in a barrier was 41 kJ/mol (13%). The reaction enthalpies moved by a mean of 0.1 kJ/mol (0.04%). That leaves out 1 whose repeat hadn't ended.", "products_less_reactants": {"enthalpy_at_298_K_kJ_per_mol": {"ωB97M-V": 233.4, "PBE0-D3(BJ)": 208.3, "r²SCAN-D4": 179.8, "ωB97M(2)": 233.5}, "agreement": "The 4 values agree on its sign. They span 54 kJ/mol, or 23% of ωB97M-V's.", "its_parts_kJ_per_mol": {"ωB97M-V electronic energy": 251.2, "spin–orbit shift": 0.0, "PBE0-D3(BJ) zero-point energy": -21.3, "heating to 298 K": 3.6}, "PBE0-D3(BJ)_entropy_at_298_K_J_per_mol_K": 240, "ωB97M-V_Gibbs_energy_at_1_bar_kJ_per_mol": {"298 K": 162, "500 K": 115, "700 K": 69}, "D3(BJ)_dispersion's_part_of_PBE0's_value_kJ_per_mol": 63.8}, "the_broken_bond_in_PBE0-D3(BJ)": {"ligand": "NiPr2", "distances_Å": {"Ge–N": 1.858}, "bond_order": 0.82, "relaxed_force_constant_N_per_m": 298, "ligand's_intrinsic_charge_e": -0.33, "ligand's_Bader_charge_e": -0.56, "electronic_energy_to_part_the_unrelaxed_fragments_kJ_per_mol": 322, "their_relaxation_afterwards_kJ_per_mol": {"the rest": -52, "the ligand": -46}}, "ceilings_on_the_rate": {"method": "A rough ceiling, as no path was searched: the equilibrium constant, times the rate at which the two products would rejoin if every collision of hard spheres 5 Å across did so, and at most kT/h. A barrier to rejoining, a change of spin or the need to line up makes the real rate lower, perhaps by powers of ten. It's the forward rate alone, in the high-pressure limit, so a small molecule at a reactor's pressure can be far slower, and a surface far faster. The rates aren't checked against measurements, and an error of 10 kJ/mol changes one 8-fold at 300 °C. The methods share their entropies, whose error can be tenfold too, and isn't in the spread.", "200 °C": {"log10_of_the_rate_per_s": {"ωB97M-V": -3.7, "PBE0-D3(BJ)": -0.9, "r²SCAN-D4": 2.2, "ωB97M(2)": -3.7}, "spread_across_methods_in_powers_of_ten": 5.9, "in_ωB97M-V": {"set_by": "the products' parting", "ΔH_kJ_per_mol": 232, "log10_of_the_prefactor_of_exp(−ΔH/RT)_per_s": 21.9}}, "300 °C": {"log10_of_the_rate_per_s": {"ωB97M-V": 0.7, "PBE0-D3(BJ)": 3.0, "r²SCAN-D4": 5.6, "ωB97M(2)": 0.7}, "spread_across_methods_in_powers_of_ten": 4.9, "in_ωB97M-V": {"set_by": "the products' parting", "ΔH_kJ_per_mol": 231, "log10_of_the_prefactor_of_exp(−ΔH/RT)_per_s": 21.7}}, "400 °C": {"log10_of_the_rate_per_s": {"ωB97M-V": 3.7, "PBE0-D3(BJ)": 5.7, "r²SCAN-D4": 7.9, "ωB97M(2)": 3.7}, "spread_across_methods_in_powers_of_ten": 4.2, "in_ωB97M-V": {"set_by": "the products' parting", "ΔH_kJ_per_mol": 230, "log10_of_the_prefactor_of_exp(−ΔH/RT)_per_s": 21.6}}}, "species": [{"species": "Ge(NiPr2)4", "name": "tetrakis(diisopropylamino)germane", "formula": "C24H56GeN4", "spin": "singlet", "starts_relaxed": {"by the learned potential": 64, "by DFT, until clearly higher": 2}, "in_PBE0-D3(BJ)": {"bonds_to_the_centre": [{"ligand": "NiPr2", "count": 3, "distances_Å": {"Ge–N": 1.858}, "bond_order": 0.82, "relaxed_force_constant_N_per_m": 298, "ligand's_intrinsic_charge_e": -0.33}, {"ligand": "NiPr2", "count": 1, "distances_Å": {"Ge–N": 1.848}, "bond_order": 0.83, "relaxed_force_constant_N_per_m": 313, "ligand's_intrinsic_charge_e": -0.31}], "angles_degrees": {"N–Ge–N": [105, 108, 109, 111, 112, 113]}, "centre's_charge_e": {"intrinsic": 1.26, "Bader": 2.19}, "dipole_moment_D": 0.31, "highest_filled_level_eV": -5.63, "orbital_gap_eV": 5.37, "zero_point_energy_kJ_per_mol": 2062.5, "entropy_at_298_K_J_per_mol_K": 915, "strongest_harmonic_infrared_bands_[cm⁻¹,km/mol]": [[983, 207], [1260, 369], [3050, 198], [3058, 173], [3124, 258]], "atoms_Å": "Ge 0.000 0.000 0.000; C -0.182 2.934 2.472; C -1.104 2.148 1.540; C -2.448 2.876 1.476; N -0.550 1.758 0.247; C -0.188 2.736 -0.769; C 0.891 3.745 -0.374; C -1.367 3.465 -1.414; H 0.799 2.472 2.542; H -0.057 3.967 2.153; H -0.615 2.953 3.476; H -1.297 1.202 2.051; H -3.130 2.425 0.755; H -2.322 3.926 1.208; H -2.924 2.850 2.459; H 0.258 2.132 -1.558; H 1.720 3.257 0.140; H 1.285 4.225 -1.274; H 0.508 4.537 0.270; H -2.170 2.770 -1.663; H -1.040 3.950 -2.338; H -1.778 4.244 -0.771; C 2.464 0.706 -2.848; C 1.650 -0.489 -2.341; C 1.667 -1.591 -3.398; N 0.340 -0.145 -1.811; C -0.824 0.062 -2.669; C -1.490 -1.224 -3.164; C -0.601 0.996 -3.856; H 2.442 1.533 -2.136; H 3.507 0.416 -2.996; H 2.087 1.079 -3.801; H 2.192 -0.898 -1.490; H 2.702 -1.870 -3.605; H 1.139 -2.484 -3.065; H 1.226 -1.265 -4.341; H -1.564 0.556 -2.027; H -0.910 -1.708 -3.949; H -2.476 -0.996 -3.580; H -1.622 -1.934 -2.350; H 0.039 0.538 -4.611; H -1.560 1.211 -4.333; H -0.154 1.943 -3.559; C -1.760 -3.395 1.488; C -1.344 -2.576 0.266; C -0.005 -3.086 -0.240; N -1.380 -1.130 0.496; C -2.702 -0.538 0.711; C -3.184 -0.569 2.165; C -3.795 -1.075 -0.206; H -2.799 -3.225 1.764; H -1.648 -4.460 1.272; H -1.139 -3.157 2.354; H -2.070 -2.813 -0.524; H 0.324 -2.538 -1.119; H -0.110 -4.137 -0.514; H 0.776 -3.016 0.516; H -2.588 0.511 0.441; H -3.949 0.195 2.322; H -2.363 -0.378 2.857; H -3.626 -1.528 2.436; H -4.059 -2.111 0.019; H -4.700 -0.478 -0.071; H -3.504 -1.015 -1.255; C 0.990 -0.312 3.503; C 1.282 -1.162 2.265; C 2.380 -2.170 2.585; N 1.482 -0.429 1.018; C 2.741 0.243 0.713; C 3.277 1.202 1.773; C 3.889 -0.692 0.301; H 1.845 0.285 3.819; H 0.715 -0.964 4.336; H 0.156 0.364 3.323; H 0.370 -1.736 2.103; H 2.618 -2.797 1.726; H 3.299 -1.682 2.913; H 2.051 -2.817 3.400; H 2.523 0.864 -0.161; H 2.538 1.943 2.066; H 4.146 1.731 1.374; H 3.607 0.669 2.666; H 3.534 -1.541 -0.282; H 4.615 -0.142 -0.302; H 4.419 -1.086 1.168"}}, {"species": "Ge(NiPr2)3", "name": "tris(diisopropylamido)germanium", "formula": "C18H42GeN3", "spin": "doublet", "⟨S²⟩_in_ωB97M-V": 0.755, "starts_relaxed": {"by the learned potential": 52, "by DFT, until clearly higher": 2}, "in_PBE0-D3(BJ)": {"bonds_to_the_centre": [{"ligand": "NiPr2", "count": 3, "distances_Å": {"Ge–N": 1.862}, "bond_order": 0.91, "relaxed_force_constant_N_per_m": 269, "ligand's_intrinsic_charge_e": -0.26}], "angles_degrees": {"N–Ge–N": [108]}, "centre's_charge_e": {"intrinsic": 0.78, "Bader": 1.52}, "centre's_intrinsic_spin_population": 0.56, "dipole_moment_D": 0.5, "highest_filled_level_eV": -4.77, "orbital_gap_eV": 2.74, "zero_point_energy_kJ_per_mol": 1538.6, "entropy_at_298_K_J_per_mol_K": 765, "strongest_harmonic_infrared_bands_[cm⁻¹,km/mol]": [[1223, 224], [3037, 150], [3051, 170], [3119, 352], [3143, 137]], "atoms_Å": "Ge 0.000 0.000 0.000; C 2.140 3.250 0.220; C 0.699 2.827 -0.061; C -0.226 4.034 0.059; N 0.326 1.673 0.751; C -0.091 1.936 2.124; C 0.525 0.960 3.114; C -1.609 1.961 2.294; H 2.267 3.526 1.270; H 2.420 4.114 -0.388; H 2.835 2.439 -0.001; H 0.649 2.486 -1.097; H -0.182 4.489 1.051; H 0.080 4.799 -0.658; H -1.262 3.773 -0.150; H 0.290 2.929 2.384; H 1.612 1.016 3.089; H 0.231 -0.068 2.884; H 0.190 1.182 4.129; H -2.074 2.680 1.621; H -2.021 0.973 2.071; H -1.886 2.222 3.319; C 3.836 -0.633 -0.252; C 2.748 -0.520 0.814; C 3.252 -1.102 2.131; N 1.485 -1.073 0.332; C 1.322 -2.521 0.414; C 0.715 -3.107 -0.850; C 0.515 -2.963 1.633; H 4.781 -0.220 0.109; H 3.553 -0.095 -1.157; H 4.011 -1.679 -0.520; H 2.558 0.542 0.985; H 4.141 -0.554 2.454; H 2.506 -1.025 2.920; H 3.540 -2.151 2.034; H 2.326 -2.946 0.507; H 0.603 -4.189 -0.754; H 1.344 -2.901 -1.715; H -0.275 -2.686 -1.041; H 0.949 -2.585 2.557; H -0.507 -2.580 1.558; H 0.465 -4.053 1.697; C 1.544 1.089 -3.407; C 0.933 -0.150 -2.755; C 0.558 -1.167 -3.829; N -0.147 0.219 -1.843; C -1.456 0.473 -2.435; C -2.401 -0.722 -2.327; C -2.121 1.713 -1.859; H 2.352 0.812 -4.090; H 1.951 1.765 -2.655; H 0.793 1.636 -3.984; H 1.701 -0.611 -2.131; H 1.452 -1.451 -4.388; H 0.131 -2.072 -3.398; H -0.156 -0.762 -4.548; H -1.288 0.671 -3.499; H -3.349 -0.521 -2.834; H -2.615 -0.930 -1.275; H -1.963 -1.618 -2.765; H -3.098 1.871 -2.319; H -1.510 2.598 -2.034; H -2.273 1.610 -0.782"}}, {"species": "NiPr2", "name": "diisopropylaminyl radical", "formula": "C6H14N", "smiles": "CC(C)[N]C(C)C", "spin": "doublet", "⟨S²⟩_in_ωB97M-V": 0.754}], "run_times": ["search over shapes, conformers and spins, with the learned potential OrbMol-v2, 3 runs (21 to 85 atoms): 61 to 2,980 s each on 4 vCPUs (AMD EPYC).", "PBE0-D3(BJ) relaxations and vibrations, in the DFT code (85 atoms): 130 s on one H200.", "single points in four functionals, with PBE0's charges and bond orders, in the DFT code (85 atoms): 64 s on one H200.", "PBE0-D3(BJ) relaxations and vibrations, in the DFT code (64 atoms): 2,233 s on 32 vCPUs (AMD EPYC).", "single points in four functionals, with PBE0's charges and bond orders, in the DFT code (64 atoms): 688 s on 32 vCPUs (AMD EPYC).", "PBE0-D3(BJ) relaxations and vibrations, in the DFT code (21 atoms): 71 s on 8 vCPUs (AMD EPYC).", "single points in four functionals, with PBE0's charges and bond orders, in the DFT code (21 atoms): 65 s on 8 vCPUs (AMD EPYC).", "PBE0-D3(BJ) single points of the two unrelaxed fragments, in the DFT code (64 atoms): 17 s on 32 vCPUs (AMD EPYC)."]}